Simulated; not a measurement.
{"formula": "Ca2HfO4", "space_group": "Pbam", "property": "point defect", "of": {"defect": "V on Hf's site"}, "method": {"name": "HSE06 supercell at one k-point, with the atoms held where r²SCAN left them after a search in PBEsol, and corrected for its size", "program": "VASP 6.6.1, with our DFT code for the band gap and the permittivities, and pydefect 0.10.1 for the correction", "known_error": "Twelve levels of V to Ni in five semiconductors, none an oxide or halide, lay 0.2 eV too near the valence band on average and up to 0.75."}, "notes": ["Charges from +1 to −3 were calculated, in a supercell of 84 atoms whose images lie 11.3 Å apart. There, at one mean-value k-point, away from Γ, VASP relaxed 27 defect structures with PBEsol, and then, with r²SCAN, the best at each charge that the defect held. A relaxation stops, often at its first step in the second functional, once it is predicted to gain under 4 meV more in the first or 8 meV in the second, and that gain is counted. One that runs out of steps may have up to 50 meV left. The size correction (after Kumagai and Oba) uses a static permittivity of 12 to 23 by axis.", "Where V has a partly filled d or f shell, its levels are less sure, since its structures and spins come from semilocal functionals, and a hybrid too can misplace such a shell.", "Only the nearest neighbours are listed, so longer bonds may be left out.", "The remaining notes are on the crystal's structure and ground state.", "The gap in r²SCAN is typically 20 to 30% too narrow, by our tests."], "caution": "Some of these results are doubtful; see the notes after them.", "values": {"host_band_gap_eV": 5.47, "stable_charges": [1, 0, -1, -2], "transition_levels": [{"charges": "+1/0", "above_valence_band_eV": 1.66, "below_conduction_band_eV": 3.8}, {"charges": "0/-1", "above_valence_band_eV": 3.1, "below_conduction_band_eV": 2.36}, {"charges": "-1/-2", "above_valence_band_eV": 4.68, "below_conduction_band_eV": 0.78}]}, "structure": {"cell": {"a": 5.709, "b": 9.847, "c": 3.263}, "sites": [["Ca", "4g", 0.0668, 0.3195, 0], ["Hf", "2b", 0, 0, 0.5], ["O", "4g", 0.2278, 0.0444, 0], ["O", "4h", 0.1378, 0.8065, 0.5]], "relaxed_in": "r²SCAN", "starting_structure": "a calculated one from the Materials Project"}, "ground_state": {"method": "r²SCAN", "program": "our DFT code", "energy_above_hull_meV_per_atom": 3, "magnetic_order": "none"}, "notes_on_the_results": {"notes": ["VASP then ran HSE06 on five of the defect's structures and on the perfect cell, with the atoms held. Those are the states that were stable in r²SCAN or might become so, with any other spin that lay lowest in PBEsol but that neither of the two could hold, and the hybrid hasn't tested any other charge. The valence-band top is the perfect cell's highest level, moved by r²SCAN's step from its k-point to the true top, and the gap of 5.5 eV is HSE06's by our DFT code. These values leave out spin–orbit coupling, which hardly changes the ground state's gap.", "As the Fermi level rises through the gap, the defect's charge goes from +1 to 0, then −1, then −2. (+1/0) lies 1.66 eV above the valence-band top and 3.80 eV below the conduction-band bottom. (0/−1) lies 3.10 eV above the valence-band top and 2.36 eV below the conduction-band bottom. (−1/−2) lies 4.68 eV above the valence-band top and 0.78 eV below the conduction-band bottom.", "Counting from the valence-band top, the study from r²SCAN's energies, in the same gap, has (+1/0) at 2.18 eV; (0/−1) at 3.44 eV; (−1/−2) at 4.72 eV.", "At a charge of +1, it has 6 O at 1.82 to 2.24 Å, where Hf had 6 O at 2.06 to 2.13 Å. At a charge of 0, with one unpaired electron and 90% of the atoms' spin on one V, it has 6 O at 1.86 to 2.09 Å, where Hf had 6 O at 2.06 to 2.13 Å. At a charge of −1, with two unpaired electrons and 98% of the atoms' spin on one V, it has 6 O at 1.98 to 2.19 Å, where Hf had 6 O at 2.06 to 2.13 Å. At a charge of −2, with three unpaired electrons and 98% of the atoms' spin on one V, it has 6 O at 2.13 to 2.26 Å, where Hf had 6 O at 2.06 to 2.13 Å.", "In HSE06 some of the charge is in a band at a charge of −3, so that state is left out.", "HSE06 often makes so wide a gap too narrow, by a few tenths of an eV or, in the widest, by over 2 eV, so levels may lie further from one edge or both than is given, and one just inside the true gap may be missed.", "The remaining notes are on the crystal's structure and ground state.", "Learned potentials relaxed some other structures of this formula and put them higher, and DFT didn't calculate them, so one may still be lower."]}, "run_times": {"this_property": ["Our DFT code, r²SCAN single point (14 atoms, 60 k-points): 6 s on 4 vCPUs (AMD EPYC).", "Our DFT code, HSE06 single point with band energies (14 atoms, 30 k-points, bands at 2 k-points): 39 s on 16 vCPUs (AMD EPYC).", "Our DFT code, r²SCAN single point with band energies (14 atoms, 135 k-points, bands at 4 k-points): 11 s on 4 vCPUs (AMD EPYC).", "Our DFT code, r²SCAN DFPT Γ-point phonons, permittivity and Born charges with their ground state (14 atoms, 60 k-points, further k-points of its own for the field's response): 1.9 min on 4 vCPUs (Intel Xeon 6975P-C).", "pydefect, finite-size charge corrections, 31 runs: 2 to 4 s each on 4 vCPUs, summing to 72 s.", "Its runs, timed or not, include those on the perfect crystal, and the semilocal search for the defect's structures."]}}